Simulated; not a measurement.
{"formula": "Sr2In2O5", "space_group": "Ima2", "property": "self-trapping of a carrier as a small polaron", "of": {"carrier": "electron"}, "method": {"name": "r²SCAN supercell at one k-point, searched from several distortions in PBEsol, with the carrier's self-interaction avoided by taking its energy from an orbital of the distorted, neutral cell and its forces from a run with a twentieth of it, and corrected for the cell's size", "program": "VASP 6.6.1, with our DFT code for the permittivities, and pydefect 0.10.1 for the correction", "known_error": "In 34 cases in oxides and halides, of which only three were free holes, it agreed with measurement on whether a carrier traps itself."}, "notes": ["A starting distortion around a single atom was calculated for In, and for no other element.", "The remaining notes are on the crystal's structure and ground state.", "The gap of an oxide of Zn, Cd, In or tetravalent Sn in r²SCAN is often half the real one."], "structure": {"cell": {"a": 15.862, "b": 6.066, "c": 5.837}, "sites": [["Sr", "8c", 0.107, 0.025, 0], ["In", "4a", 0, 0, 0.4866], ["In", "4b", 0.25, 0.5634, 0.028], ["O", "4b", 0.25, 0.6178, 0.3858], ["O", "8c", 0.0161, 0.7442, 0.2403], ["O", "8c", 0.1385, 0.0782, 0.4436]], "relaxed_in": "r²SCAN", "starting_structure": "a measured one from the Crystallography Open Database"}, "values": {"trapping_energy_eV": 0.0}, "ground_state": {"method": "r²SCAN", "program": "our DFT code", "energy_above_hull_meV_per_atom": 46, "magnetic_order": "none"}, "notes_on_the_results": {"notes": ["The supercell has 90 atoms, and its images lie 12.2 Å apart. In that cell, at one mean-value k-point, away from Γ, VASP relaxed three starting distortions with PBEsol, in which none bound the electron, and then the likeliest of them with r²SCAN. In r²SCAN, at that k-point, the undistorted cell's lowest empty orbital is 52% on O, 42% on In and 6% on Sr, counting only what lies within spheres about the atoms, which would miss much of it if it is s-like. The electron's level is the energy of the lowest empty orbital of the distorted, neutral cell.", "A localised electron is only metastable, and costs 0.58 eV more than a free one at the conduction-band bottom. So the trapping energy is given as 0. Its level lies 1.67 eV below that edge, and the distortion costs 2.25 eV.", "34% of its orbital is on one In, with 43% in all on four O nearby. The In's 4 bonds to O, of 2.03 to 2.12 Å, lengthen by between 0.03 and 0.98 Å. The In moves 0.18 Å relative to those neighbours.", "These energies already include pydefect's correction for the cell's small size, mostly for the ions' polarisation beyond it. It lowers the electron's energy by 0.34 eV and deepens its level by 0.65 eV, but those parts depend on the supercell, and only the totals belong to the crystal. The correction uses a high-frequency permittivity of 3.8 to 4.0 by axis, and a static permittivity of 11.4 to 15.8 by axis."]}, "run_times": {"this_property": ["Our DFT code, r²SCAN single point (18 atoms, 32 k-points): 14 s on 4 vCPUs (Intel Xeon 6975P-C).", "Our DFT code, r²SCAN DFPT Γ-point phonons, permittivity and Born charges with their ground state (18 atoms, 120 k-points, further k-points of its own for the field's response): 1.8 min on 16 vCPUs (AMD EPYC).", "pydefect, finite-size charge corrections: 10 s on 4 vCPUs (AMD EPYC)."]}}